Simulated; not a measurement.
{"formula": "Cs4KCd3F12", "space_group": "Im-3m", "property": "band gap", "method": {"name": "HSE06, without phonons or spin–orbit coupling", "program": "dft", "known_error": "In our tests HSE06 and r²SCAN disagreed on which magnets are half-metals, as on Co₂MnSi and Co₂FeSi, and we have no test of one spin's gap against measurement."}, "notes": ["HSE06 exaggerates a metal's splitting of the spins, and can make a half-metal of one that really has no such gap, or no moments.", "The calculation keeps the crystal's symmetry, so it could miss a gap that needs orbitals or charges to order, or atoms to pair.", "The remaining notes are on the crystal's structure and ground state.", "Without a U, r²SCAN can turn an insulating oxide or halide with moments into a metal.", "r²SCAN can give a metal moments that are too large, or that the real one lacks, and can choose the wrong order."], "caution": "The crystal's structure or ground state is in some doubt; see the notes after the results.", "values": {"band_gap_eV": 0.0, "gap_of_one_spin_eV": 6.69}, "structure": {"cell": {"a": 9.111}, "sites": [["Cs", "8c", 0.25, 0.25, 0.25], ["K", "2a", 0, 0, 0], ["Cd", "6b", 0, 0.5, 0.5], ["F", "12d", 0.25, 0, 0.5], ["F", "12e", 0.2715, 0, 0]], "relaxed_in": "r²SCAN", "starting_structure": "a calculated one from the Alexandria database"}, "ground_state": {"method": "r²SCAN", "program": "dft", "energy_above_hull_meV_per_atom": 0, "band_gap_eV": 0.0, "magnetic_order": "ferromagnetic", "kind_of_order_is_decided_in_this_method": false}, "notes_on_the_results": {"notes": ["It is a half-metal in HSE06: the majority spin has a gap of 6.69 eV, with the Fermi level about 0.6 eV above the gap's lower edge.", "In r²SCAN it is a half-metal too.", "The remaining notes are on the crystal's structure and ground state.", "The ground state's Fermi level lies about 0.2 eV below a gap of about 5.0 eV, with 1 hole between them for every 20 atoms. A functional without exact exchange, or a high symmetry, can spread out a carrier that the real crystal traps."]}, "run_times": {"this_property": ["HSE06 single point with band energies (20 atoms, 4×4×4 k-mesh, bands at 4 k-points, spin-polarised): 2.3 min on 16 vCPUs (Intel Xeon)."]}}